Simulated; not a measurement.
{"formula": "Ni5SnSe2", "space_group": "I4/mmm", "property": "relaxed structure and formation energy", "method": {"name": "r²SCAN+rVV10", "program": "dft", "known_error": "On layered crystals in our tests, it missed measured formation enthalpies by 0.08 eV per atom and volumes by 1.9% on average. Its competing phases and elements may have used any of our builds. Put on one zero, their energies agreed within 0.13 meV per atom in nine of ten, but about one magnetic run in fifty ended in another state."}, "notes": ["A learned potential took the relaxation's first steps, and DFT finished it. No distortion of lower symmetry was looked for, except any that an order of spins or orbitals brings, so the crystal may be unstable against one.", "The values with spin–orbit coupling rest on a further run, with no atom moved and the spins started along c. All the others leave it out.", "The hull is built from a list of measured and predicted phases of these elements, in the same method. Most of those were relaxed by a learned potential and then loosely by DFT, which in a few left the potential's cell as it was.", "In our tests the cohesive energies of 22 transition metals missed by 0.4 eV per atom on average, and a compound carries its elements' errors in proportion.", "The states at the Fermi level are averaged over about 0.1 eV.", "A label such as Ni1 counts that element's sites, in the structure's order.", "The formation energy is relative to ferromagnetic fcc Ni, grey Sn and trigonal Se.", "Our list of phases has no other structure of this formula, so none was compared."], "caution": "Some of these results are doubtful; see the notes after them.", "structure": {"cell": {"a": 3.664, "c": 18.136}, "sites": [["Ni", "2a", 0, 0, 0], ["Ni", "8g", 0, 0.5, 0.102], ["Sn", "2b", 0, 0, 0.5], ["Se", "4e", 0, 0, 0.1801]], "relaxed_in": "r²SCAN+rVV10", "before_relaxation": {"source": "a calculated one from the Alexandria database", "space_group": "I4/mmm", "cell": {"a": 3.728, "c": 18.7}, "sites": [["Ni", "2a", 0, 0, 0], ["Ni", "8g", 0, 0.5, 0.1002], ["Sn", "2b", 0, 0, 0.5], ["Se", "4e", 0, 0, 0.1755]]}}, "values": {"formation_energy_eV_per_atom": -0.283, "energy_above_hull_meV_per_atom": 0, "cohesive_energy_eV_per_atom": 4.46, "band_gap_eV": 0.0, "states_at_fermi_level_per_eV_per_atom": 0.41, "unenhanced_sommerfeld_coefficient_mJ_per_K2_per_mol_of_atoms": 0.97, "density_g_per_cm3": 7.78, "volume_Å3_per_atom": 15.21, "magnetic_order": "antiferromagnetic", "kind_of_order_is_decided_in_this_method": false, "net_moment_μB_per_formula_unit": 0.0, "formation_energy_with_spin_orbit_eV_per_atom": -0.282, "band_gap_with_spin_orbit_eV": 0.0, "states_at_fermi_level_with_spin_orbit_per_eV_per_atom": 0.42, "dimensions_of_bonding": 2, "is_polar": false, "nearest_neighbours_Å": {"Ni–Se": 2.32, "Ni–Sn": 2.59}, "neighbours": {"Ni1": "4 Sn at 2.59 Å and 8 Ni at 2.60 Å [cuboctahedron]", "Ni2": "2 Se at 2.32 Å (105° apart), 6 Ni (4 at 2.59 and 2 at 2.60 Å) and 2 Sn at 2.60 Å", "Sn": "12 Ni (4 at 2.59 and 8 at 2.60 Å) [cuboctahedron]", "Se": "4 Ni at 2.32 Å"}, "shortest_distances_of_other_pairs_Å": {"Sn–Sn": 3.66}, "lowest_mixture_of_other_formulas": [{"formula": "Ni3Se2", "space_group": "R32", "share_of_atoms": 0.625, "formation_energy_eV_per_atom": -0.295, "structure_is_from": "the Materials Project"}, {"formula": "Ni3Sn2", "space_group": "Pnma", "share_of_atoms": 0.208, "formation_energy_eV_per_atom": -0.247, "structure_is_from": "the Materials Project"}, {"formula": "Ni3Sn", "space_group": "Pm-3m", "share_of_atoms": 0.167, "formation_energy_eV_per_atom": -0.156, "structure_is_from": "the Materials Project"}], "energy_above_that_mixture_meV_per_atom": -21}, "notes_on_the_results": {"notes": ["The strongest bonds, judged by their lengths, form layers, and the shortest contact between those is Se–Se at 3.63 Å.", "The relaxed crystal is itself among the listed phases, one from Alexandria.", "The magnetic order is undecided, since the lowest states are too close to rank with confidence. DFT often gives a metal weak moments that the real one lacks, so this one's may not be real."]}, "run_times": {"relaxation_and_ground_state": ["The learned potential PET-OMat, first guess at the structure, which DFT may not use (8 atoms): 10 s on 4 vCPUs (AMD EPYC).", "r²SCAN+rVV10 single point, 7 runs (8 atoms): from 10 s (256 k-points, light settings) to 26 s (256 k-points, spin-polarised, light settings) on 4 vCPUs (AMD EPYC), summing to 2.0 min.", "r²SCAN+rVV10 single point, 8 runs (16 atoms, 128 k-points, spin-polarised, light settings): 10 to 23 s each on 16 vCPUs, summing to 1.9 min.", "r²SCAN+rVV10 relaxation, 3 runs (8 atoms, spin-polarised): from 16 s (800 k-points, 5 steps) to 33 s (800 k-points, 6 steps) on 16 vCPUs (AMD EPYC), summing to 67 s.", "r²SCAN+rVV10 single point with band energies (8 atoms, 800 k-points, bands at 184 k-points, spin-polarised): 23 s on 16 vCPUs (AMD EPYC).", "r²SCAN+rVV10 single point with density of states (8 atoms, 144 k-points, 1,152-point k-mesh for the density of states, spin-polarised): 13 s on 16 vCPUs (AMD EPYC).", "r²SCAN+rVV10+SOC single point with density of states (8 atoms, 144 k-points, 1,152-point k-mesh for the density of states): 29 s on 16 vCPUs (AMD EPYC).", "Together these used 75 vCPU-minutes."]}}